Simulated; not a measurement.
{"series": "on hydroxylated α-Al₂O₃(0001), with 15.3 bridging OH per nm²: M(OEt)₄ binds at O–H and loses OEt as EtOH", "what_changes": "the central atom M", "about": "These values are gathered from the members' own records, and the series may have further members that aren't given here. A pair of members is compared in the methods that have both. The methods disagree on it if two put it in opposite orders, each by more than any stated margin, and it's otherwise too close to tell if one is within that margin. Signs are counted likewise. A percentage is null where the mean size is within the margin. Agreement between methods doesn't show that they're right.", "quantities": [{"quantity": "the barrier from the lowest earlier minimum on the surface to the saddle, in eV", "methods_and_checks": ["Plane-wave PAW DFT on slabs in VASP 6.6.1, with no zero-point terms. A learned potential proposed the structures, r²SCAN+rVV10 converged them, and any other method is a single point on those. This sort of step missed our check against measurements. Against 4 measured apparent activation energies, of silanes with silica's OH and of water with Al–CH₃, with zero-point terms added, r²SCAN+rVV10 was off by 0.27 eV on average (31% of their mean size), and too low in 2. On the same structures the error was 0.26 eV (30%) in HSE06-D3(BJ), 0.28 eV (33%) in rev-vdW-DF2, 0.48 eV (56%) in RPBE. Of 5 differences over 0.3 eV between those cases, r²SCAN+rVV10 had the right sign in 3, and was off by 0.45 eV (55%) on average. One reference was measured in supercritical CO₂, and one is our slope through two measured rates. No barrier of a metal precursor, or on a nitride, was checked. As a rough test of energies, one molecule's ligand exchanges in r²SCAN+rVV10 released this share of a whole cycle's measured heat, which includes the film's condensation: 72% for Al₂O₃. These checks, and any counts of repeated searches, are from calculations in our DFT code, another code. On our DFT code's structures for 81 cases, VASP's barriers and energies differed from that code's by a mean 0.016 eV in r²SCAN+rVV10 (1.4% of their mean size), by 0.009 eV or less in HSE06-D3(BJ) and RPBE (under 1%), and by 0.031 eV in rev-vdW-DF2 (3%). In the 38 quickest of 64 cases that were repeated whole, r²SCAN+rVV10's values differed by a median 0.013 eV (1%). But three of those searches ended with another path or site, and had values up to fourfold, or 1.5 eV, apart. RPBE has no dispersion term, so can put a state that dispersion binds, as it does a large adsorbed molecule, far too high. The methods' agreement is therefore also counted without it."], "members": [{"member": "Ge", "r²SCAN+rVV10": 0.35, "HSE06-D3(BJ)": 0.39, "rev-vdW-DF2": 0.28, "RPBE": 0.38}, {"member": "Ti (monomer)", "r²SCAN+rVV10": 0.42, "HSE06-D3(BJ)": 0.48, "rev-vdW-DF2": 0.36, "RPBE": 0.79}], "agreement": {"margin": 0.03, "all methods but RPBE": {"on_each_member's_sign": {"agree": 2, "disagree": 0}, "on_each_pair's_order": {"agree": 1, "disagree": 0}}, "all methods": {"on_each_member's_sign": {"agree": 2, "disagree": 0}, "on_each_pair's_order": {"agree": 1, "disagree": 0}}, "HSE06-D3(BJ) against r²SCAN+rVV10": {"on_each_member's_sign": {"agree": 2, "disagree": 0}, "on_each_pair's_order": {"agree": 1, "disagree": 0}, "mean_difference": 0.05, "mean_absolute_difference_as_percent_of_the_mean_size": 13.0, "mean_absolute_difference_in_changes_between_members_as_percent_of_their_mean_size": 28.6}, "rev-vdW-DF2 against r²SCAN+rVV10": {"on_each_member's_sign": {"agree": 2, "disagree": 0}, "on_each_pair's_order": {"agree": 1, "disagree": 0}, "mean_difference": -0.065, "mean_absolute_difference_as_percent_of_the_mean_size": 16.9, "mean_absolute_difference_in_changes_between_members_as_percent_of_their_mean_size": 14.3}, "RPBE against r²SCAN+rVV10": {"on_each_member's_sign": {"agree": 2, "disagree": 0}, "on_each_pair's_order": {"agree": 1, "disagree": 0}, "mean_difference": 0.2, "mean_absolute_difference_as_percent_of_the_mean_size": 51.9, "mean_absolute_difference_in_changes_between_members_as_percent_of_their_mean_size": 485.7}}}, {"quantity": "the largest rise on the whole way from the reactants to the products, any desorption included, in eV", "methods_and_checks": ["Plane-wave PAW DFT on slabs in VASP 6.6.1, with no zero-point terms. A learned potential proposed the structures, r²SCAN+rVV10 converged them, and any other method is a single point on those. This sort of step missed our check against measurements. Against 4 measured apparent activation energies, of silanes with silica's OH and of water with Al–CH₃, with zero-point terms added, r²SCAN+rVV10 was off by 0.27 eV on average (31% of their mean size), and too low in 2. On the same structures the error was 0.26 eV (30%) in HSE06-D3(BJ), 0.28 eV (33%) in rev-vdW-DF2, 0.48 eV (56%) in RPBE. Of 5 differences over 0.3 eV between those cases, r²SCAN+rVV10 had the right sign in 3, and was off by 0.45 eV (55%) on average. One reference was measured in supercritical CO₂, and one is our slope through two measured rates. No barrier of a metal precursor, or on a nitride, was checked. As a rough test of energies, one molecule's ligand exchanges in r²SCAN+rVV10 released this share of a whole cycle's measured heat, which includes the film's condensation: 72% for Al₂O₃. These checks, and any counts of repeated searches, are from calculations in our DFT code, another code. On our DFT code's structures for 81 cases, VASP's barriers and energies differed from that code's by a mean 0.016 eV in r²SCAN+rVV10 (1.4% of their mean size), by 0.009 eV or less in HSE06-D3(BJ) and RPBE (under 1%), and by 0.031 eV in rev-vdW-DF2 (3%). In the 38 quickest of 64 cases that were repeated whole, r²SCAN+rVV10's values differed by a median 0.013 eV (1%). But three of those searches ended with another path or site, and had values up to fourfold, or 1.5 eV, apart. RPBE has no dispersion term, so can put a state that dispersion binds, as it does a large adsorbed molecule, far too high. The methods' agreement is therefore also counted without it."], "members": [{"member": "Ge", "r²SCAN+rVV10": 0.87, "HSE06-D3(BJ)": 0.82, "rev-vdW-DF2": 0.8, "RPBE": 1.39}, {"member": "Ti (monomer)", "r²SCAN+rVV10": 0.94, "HSE06-D3(BJ)": 0.79, "rev-vdW-DF2": 0.83, "RPBE": 1.27}], "agreement": {"margin": 0.03, "all methods but RPBE": {"on_each_member's_sign": {"agree": 2, "disagree": 0}, "on_each_pair's_order": {"agree": 0, "disagree": 0, "too_close_to_tell": 1}}, "all methods": {"on_each_member's_sign": {"agree": 2, "disagree": 0}, "on_each_pair's_order": {"agree": 0, "disagree": 1}}, "HSE06-D3(BJ) against r²SCAN+rVV10": {"on_each_member's_sign": {"agree": 2, "disagree": 0}, "on_each_pair's_order": {"agree": 0, "disagree": 0, "too_close_to_tell": 1}, "mean_difference": -0.1, "mean_absolute_difference_as_percent_of_the_mean_size": 11.0, "mean_absolute_difference_in_changes_between_members_as_percent_of_their_mean_size": 142.9}, "rev-vdW-DF2 against r²SCAN+rVV10": {"on_each_member's_sign": {"agree": 2, "disagree": 0}, "on_each_pair's_order": {"agree": 0, "disagree": 0, "too_close_to_tell": 1}, "mean_difference": -0.09, "mean_absolute_difference_as_percent_of_the_mean_size": 9.9, "mean_absolute_difference_in_changes_between_members_as_percent_of_their_mean_size": 57.1}, "RPBE against r²SCAN+rVV10": {"on_each_member's_sign": {"agree": 2, "disagree": 0}, "on_each_pair's_order": {"agree": 0, "disagree": 1}, "mean_difference": 0.425, "mean_absolute_difference_as_percent_of_the_mean_size": 47.0, "mean_absolute_difference_in_changes_between_members_as_percent_of_their_mean_size": 271.4}}}, {"quantity": "the saddle's energy from the gas, in eV", "methods_and_checks": ["Plane-wave PAW DFT on slabs in VASP 6.6.1, with no zero-point terms. A learned potential proposed the structures, r²SCAN+rVV10 converged them, and any other method is a single point on those. This sort of step missed our check against measurements. Against 4 measured apparent activation energies, of silanes with silica's OH and of water with Al–CH₃, with zero-point terms added, r²SCAN+rVV10 was off by 0.27 eV on average (31% of their mean size), and too low in 2. On the same structures the error was 0.26 eV (30%) in HSE06-D3(BJ), 0.28 eV (33%) in rev-vdW-DF2, 0.48 eV (56%) in RPBE. Of 5 differences over 0.3 eV between those cases, r²SCAN+rVV10 had the right sign in 3, and was off by 0.45 eV (55%) on average. One reference was measured in supercritical CO₂, and one is our slope through two measured rates. No barrier of a metal precursor, or on a nitride, was checked. As a rough test of energies, one molecule's ligand exchanges in r²SCAN+rVV10 released this share of a whole cycle's measured heat, which includes the film's condensation: 72% for Al₂O₃. These checks, and any counts of repeated searches, are from calculations in our DFT code, another code. On our DFT code's structures for 81 cases, VASP's barriers and energies differed from that code's by a mean 0.016 eV in r²SCAN+rVV10 (1.4% of their mean size), by 0.009 eV or less in HSE06-D3(BJ) and RPBE (under 1%), and by 0.031 eV in rev-vdW-DF2 (3%). In the 38 quickest of 64 cases that were repeated whole, r²SCAN+rVV10's values differed by a median 0.013 eV (1%). But three of those searches ended with another path or site, and had values up to fourfold, or 1.5 eV, apart. RPBE has no dispersion term, so can put a state that dispersion binds, as it does a large adsorbed molecule, far too high. The methods' agreement is therefore also counted without it."], "members": [{"member": "Ge", "r²SCAN+rVV10": -0.96, "HSE06-D3(BJ)": -0.9, "rev-vdW-DF2": -0.89, "RPBE": 1.39}, {"member": "Ti (monomer)", "r²SCAN+rVV10": -1.23, "HSE06-D3(BJ)": -1.24, "rev-vdW-DF2": -1.09, "RPBE": 1.27}], "agreement": {"margin": 0.03, "all methods but RPBE": {"on_each_member's_sign": {"agree": 2, "disagree": 0}, "on_each_pair's_order": {"agree": 1, "disagree": 0}}, "all methods": {"on_each_member's_sign": {"agree": 0, "disagree": 2}, "on_each_pair's_order": {"agree": 1, "disagree": 0}}, "HSE06-D3(BJ) against r²SCAN+rVV10": {"on_each_member's_sign": {"agree": 2, "disagree": 0}, "on_each_pair's_order": {"agree": 1, "disagree": 0}, "mean_difference": 0.025, "mean_absolute_difference_as_percent_of_the_mean_size": 3.2, "mean_absolute_difference_in_changes_between_members_as_percent_of_their_mean_size": 25.9}, "rev-vdW-DF2 against r²SCAN+rVV10": {"on_each_member's_sign": {"agree": 2, "disagree": 0}, "on_each_pair's_order": {"agree": 1, "disagree": 0}, "mean_difference": 0.105, "mean_absolute_difference_as_percent_of_the_mean_size": 9.6, "mean_absolute_difference_in_changes_between_members_as_percent_of_their_mean_size": 25.9}, "RPBE against r²SCAN+rVV10": {"on_each_member's_sign": {"agree": 0, "disagree": 2}, "on_each_pair's_order": {"agree": 1, "disagree": 0}, "mean_difference": 2.42, "mean_absolute_difference_as_percent_of_the_mean_size": 221.5, "mean_absolute_difference_in_changes_between_members_as_percent_of_their_mean_size": 55.6}}}, {"quantity": "the adsorption energy, in eV", "methods_and_checks": ["Plane-wave PAW DFT on slabs in VASP 6.6.1, with no zero-point terms. A learned potential proposed the structures, r²SCAN+rVV10 converged them, and any other method is a single point on those. This sort of step missed our check against measurements. Against 4 measured apparent activation energies, of silanes with silica's OH and of water with Al–CH₃, with zero-point terms added, r²SCAN+rVV10 was off by 0.27 eV on average (31% of their mean size), and too low in 2. On the same structures the error was 0.26 eV (30%) in HSE06-D3(BJ), 0.28 eV (33%) in rev-vdW-DF2, 0.48 eV (56%) in RPBE. Of 5 differences over 0.3 eV between those cases, r²SCAN+rVV10 had the right sign in 3, and was off by 0.45 eV (55%) on average. One reference was measured in supercritical CO₂, and one is our slope through two measured rates. No barrier of a metal precursor, or on a nitride, was checked. As a rough test of energies, one molecule's ligand exchanges in r²SCAN+rVV10 released this share of a whole cycle's measured heat, which includes the film's condensation: 72% for Al₂O₃. These checks, and any counts of repeated searches, are from calculations in our DFT code, another code. On our DFT code's structures for 81 cases, VASP's barriers and energies differed from that code's by a mean 0.016 eV in r²SCAN+rVV10 (1.4% of their mean size), by 0.009 eV or less in HSE06-D3(BJ) and RPBE (under 1%), and by 0.031 eV in rev-vdW-DF2 (3%). In the 38 quickest of 64 cases that were repeated whole, r²SCAN+rVV10's values differed by a median 0.013 eV (1%). But three of those searches ended with another path or site, and had values up to fourfold, or 1.5 eV, apart. RPBE has no dispersion term, so can put a state that dispersion binds, as it does a large adsorbed molecule, far too high. The methods' agreement is therefore also counted without it."], "members": [{"member": "Ge", "r²SCAN+rVV10": -1.31, "HSE06-D3(BJ)": -1.29, "rev-vdW-DF2": -1.17, "RPBE": 1.01}, {"member": "Ti (monomer)", "r²SCAN+rVV10": -1.65, "HSE06-D3(BJ)": -1.72, "rev-vdW-DF2": -1.45, "RPBE": 0.48}], "agreement": {"margin": 0.03, "all methods but RPBE": {"on_each_member's_sign": {"agree": 2, "disagree": 0}, "on_each_pair's_order": {"agree": 1, "disagree": 0}}, "all methods": {"on_each_member's_sign": {"agree": 0, "disagree": 2}, "on_each_pair's_order": {"agree": 1, "disagree": 0}}, "HSE06-D3(BJ) against r²SCAN+rVV10": {"on_each_member's_sign": {"agree": 2, "disagree": 0}, "on_each_pair's_order": {"agree": 1, "disagree": 0}, "mean_difference": -0.025, "mean_absolute_difference_as_percent_of_the_mean_size": 3.0, "mean_absolute_difference_in_changes_between_members_as_percent_of_their_mean_size": 26.5}, "rev-vdW-DF2 against r²SCAN+rVV10": {"on_each_member's_sign": {"agree": 2, "disagree": 0}, "on_each_pair's_order": {"agree": 1, "disagree": 0}, "mean_difference": 0.17, "mean_absolute_difference_as_percent_of_the_mean_size": 11.5, "mean_absolute_difference_in_changes_between_members_as_percent_of_their_mean_size": 17.6}, "RPBE against r²SCAN+rVV10": {"on_each_member's_sign": {"agree": 0, "disagree": 2}, "on_each_pair's_order": {"agree": 1, "disagree": 0}, "mean_difference": 2.23, "mean_absolute_difference_as_percent_of_the_mean_size": 150.3, "mean_absolute_difference_in_changes_between_members_as_percent_of_their_mean_size": 55.9}}}, {"quantity": "the reaction energy, in eV", "methods_and_checks": ["Plane-wave PAW DFT on slabs in VASP 6.6.1, with no zero-point terms. A learned potential proposed the structures, r²SCAN+rVV10 converged them, and any other method is a single point on those. This sort of step missed our check against measurements. Against 4 measured apparent activation energies, of silanes with silica's OH and of water with Al–CH₃, with zero-point terms added, r²SCAN+rVV10 was off by 0.27 eV on average (31% of their mean size), and too low in 2. On the same structures the error was 0.26 eV (30%) in HSE06-D3(BJ), 0.28 eV (33%) in rev-vdW-DF2, 0.48 eV (56%) in RPBE. Of 5 differences over 0.3 eV between those cases, r²SCAN+rVV10 had the right sign in 3, and was off by 0.45 eV (55%) on average. One reference was measured in supercritical CO₂, and one is our slope through two measured rates. No barrier of a metal precursor, or on a nitride, was checked. As a rough test of energies, one molecule's ligand exchanges in r²SCAN+rVV10 released this share of a whole cycle's measured heat, which includes the film's condensation: 72% for Al₂O₃. These checks, and any counts of repeated searches, are from calculations in our DFT code, another code. On our DFT code's structures for 81 cases, VASP's barriers and energies differed from that code's by a mean 0.016 eV in r²SCAN+rVV10 (1.4% of their mean size), by 0.009 eV or less in HSE06-D3(BJ) and RPBE (under 1%), and by 0.031 eV in rev-vdW-DF2 (3%). In the 38 quickest of 64 cases that were repeated whole, r²SCAN+rVV10's values differed by a median 0.013 eV (1%). But three of those searches ended with another path or site, and had values up to fourfold, or 1.5 eV, apart. RPBE has no dispersion term, so can put a state that dispersion binds, as it does a large adsorbed molecule, far too high. The methods' agreement is therefore also counted without it."], "members": [{"member": "Ge", "r²SCAN+rVV10": -1.02, "HSE06-D3(BJ)": -1.17, "rev-vdW-DF2": -0.92, "RPBE": 0.27}, {"member": "Ti (monomer)", "r²SCAN+rVV10": -1.25, "HSE06-D3(BJ)": -1.42, "rev-vdW-DF2": -1.06, "RPBE": 0.39}], "agreement": {"margin": 0.03, "all methods but RPBE": {"on_each_member's_sign": {"agree": 2, "disagree": 0}, "on_each_pair's_order": {"agree": 1, "disagree": 0}}, "all methods": {"on_each_member's_sign": {"agree": 0, "disagree": 2}, "on_each_pair's_order": {"agree": 0, "disagree": 1}}, "HSE06-D3(BJ) against r²SCAN+rVV10": {"on_each_member's_sign": {"agree": 2, "disagree": 0}, "on_each_pair's_order": {"agree": 1, "disagree": 0}, "mean_difference": -0.16, "mean_absolute_difference_as_percent_of_the_mean_size": 14.1, "mean_absolute_difference_in_changes_between_members_as_percent_of_their_mean_size": 8.7}, "rev-vdW-DF2 against r²SCAN+rVV10": {"on_each_member's_sign": {"agree": 2, "disagree": 0}, "on_each_pair's_order": {"agree": 1, "disagree": 0}, "mean_difference": 0.145, "mean_absolute_difference_as_percent_of_the_mean_size": 12.8, "mean_absolute_difference_in_changes_between_members_as_percent_of_their_mean_size": 39.1}, "RPBE against r²SCAN+rVV10": {"on_each_member's_sign": {"agree": 0, "disagree": 2}, "on_each_pair's_order": {"agree": 0, "disagree": 1}, "mean_difference": 1.47, "mean_absolute_difference_as_percent_of_the_mean_size": 129.1, "mean_absolute_difference_in_changes_between_members_as_percent_of_their_mean_size": 152.2}}}]}